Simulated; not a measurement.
{"material": "amorphous Si₀.₈La₀.₂O₁.₉ on monolayer MoTe₂", "family": "amorphous insulators on monolayer channels", "design": {"channel": "MoTe2", "host": "Si", "guest": "La", "share": 0.2, "nitrogen": 0}, "what": "one periodic stack of amorphous Si₀.₈La₀.₂O₁.₉ and monolayer MoTe₂, with two interfaces", "formula": "La10Mo12H8O99Si40Te24", "method": "A stack is periodic, with one perfect trigonal prismatic sheet of 12 formula units between the two faces of a film of the insulator. The film was melted and quenched alone by the learned potential PET-MAD, with every mass set to 25 u, and four hydrogens on each face, which extra anions balance (two H₂O in an oxide). Restraints kept it within 21 Å, the anions apart, and each hydrogen on an anion near its face. That potential, with D3's dispersion, laid the sheet on the film and set the stack's height. Then r²SCAN+rVV10 relaxed its atoms for up to about eight steps at Γ, and r²SCAN at one other k-point lined up the sheet and the film's middle by the potentials at their atoms. The insulator's edges are medians over 6 cells of the glass alone, which PET-MAD quenched and r²SCAN relaxed. They are from PBE0 with 1/ε∞ of exact exchange, in one snapshot of PET-MAD's zero-point and 300 K vibrations. The sheet is cut from the 2H crystal, as r²SCAN+rVV10 relaxes that. Its edges are the free sheet's in HSE06, each moved as spin–orbit coupling moves r²SCAN's. The code is our DFT code, but for the crystal, the spin–orbit shifts and the glass's ε∞, which are VASP's.", "check_against_measurements": {"summary": "This method failed its check, against 20 barriers for holes by photoemission on MoS₂ and WS₂ of one or more layers. A change of insulator was 1.31 eV off (root mean square), where 0.5 was allowed and predicting no change gives 1.28. The values were 1.0 eV off, and the worst, one each of TiO₂ and ZnO, 2.5 eV. Three changes of channel on silica were 0.95 eV off, against 0.57. Six conduction edges by internal photoemission were from 0.4 eV too low to 1.4 eV too high. These figures are from before hydrogen was tethered to the anions in the melt. The channel's gap, which the barrier for electrons subtracts, is unchecked, as are the density, the permittivity and the bonds.", "properties": {}}, "caveats": ["The barriers rest on the dipoles of the film's faces, which the potential and the assumed amount of hydrogen set, and the standard errors leave that out. The potential feels no long-range field, and nothing keeps a film unpolarised. So a stack's barriers are for the film's middle, between faces whose own can differ by 2 eV. An insulator that is grown on a sheet may meet it quite differently, and its screening of the sheet's gap isn't included.", "A stack has a gap if r²SCAN gives it over 0.3 eV at its one k-point. The others are averaged in, and the mean is unsound if they are the majority.", "By our own rule, a cell is partly crystallised if its cations' strongest Bragg peak is over half a perfect crystal's. Glassy ones have 0.15 to 0.4 of it, and some lie between.", "The hybrid's gaps of these glasses can miss those of real films by about 2 eV either way. Silica's is 9.9 eV against a measured 8.9 (Afanas'ev and Stesmans, 2000).", "The quick quench leaves defects in some films, such as molecules of water, or silicon with under four anions."], "against_photoemission": "This very pair wasn't compared. In the check's SiO₂ on multilayer MoTe₂, the insulator's conduction edge over the channel's valence edge is 0.28 eV below one group's measured value. This design may miss by another amount.", "this_stack": {"electron_barrier_ev": 2.601, "hole_barrier_ev": 4.194, "r2scan_gap_at_one_k_point_ev": 1.53}, "mean_of_all_stacks": {"electron_barrier_ev": 2.299, "hole_barrier_ev": 4.497, "percent_with_a_gap": 100.0}, "partly_crystallised": false, "strongest_bragg_peak_of_the_cations": 0.139, "closest_pair_across_without_hydrogen": {"atoms": "Te–O", "angstrom": 3.22}, "hydrogens_on_no_anion": 0, "oxygens_with_two_or_more_hydrogens": 0, "silicons_with_under_four_anions": 0, "quench_ps": 13.8, "structure_from_learned_potential": {"lattice_angstrom": [[12.271, 0.0, 0.0], [-6.135, 10.627, 0.0], [0.0, 0.0, 29.035]], "sites_fractional": [["Mo", 0.178, 0.6714, 0.048], ["Te", 0.8436, 0.3367, 0.9868], ["Te", 0.8429, 0.3383, 0.1106], ["Mo", 0.343, 0.0032, 0.0483], ["Te", 0.0104, 0.6705, 0.986], ["Te", 0.0109, 0.6721, 0.1082], ["Mo", 0.1768, 0.171, 0.0492], ["Te", 0.8415, 0.8371, 0.9866], ["Te", 0.8447, 0.8374, 0.1106], ["Mo", 0.3442, 0.5041, 0.0499], ["Te", 0.0099, 0.1702, 0.9875], ["Te", 0.0097, 0.1703, 0.111], ["Mo", 0.5095, 0.8371, 0.0492], ["Te", 0.1773, 0.5022, 0.9881], ["Te", 0.1759, 0.505, 0.1107], ["Mo", 0.51, 0.3374, 0.0493], ["Te", 0.1773, 0.0054, 0.9865], ["Te", 0.1756, 0.0024, 0.1101], ["Mo", 0.6768, 0.6709, 0.0491], ["Te", 0.3432, 0.3376, 0.9875], ["Te", 0.3435, 0.3366, 0.1112], ["Mo", 0.8434, 0.0038, 0.0491], ["Te", 0.509, 0.6701, 0.9875], ["Te", 0.5111, 0.6714, 0.1113], ["Mo", 0.6769, 0.171, 0.0489], ["Te", 0.3444, 0.837, 0.9862], ["Te", 0.3422, 0.8369, 0.1104], ["Mo", 0.8433, 0.5038, 0.0481], ["Te", 0.51, 0.171, 0.987], ["Te", 0.5093, 0.1696, 0.1105], ["Mo", 0.0096, 0.8383, 0.0476], ["Te", 0.6755, 0.5034, 0.9873], ["Te", 0.6785, 0.5046, 0.1106], ["Mo", 0.0092, 0.3368, 0.0493], ["Te", 0.6762, 0.0034, 0.9874], ["Te", 0.677, 0.0045, 0.1109], ["O", 0.9749, 0.9805, 0.7219], ["Si", 0.2428, 0.1242, 0.5689], ["Si", 0.8575, 0.1595, 0.4225], ["Si", 0.4931, 0.564, 0.842], ["La", 0.5998, 0.9474, 0.4873], ["Si", 0.5302, 0.7967, 0.8066], ["O", 0.2191, 0.6194, 0.8858], ["Si", 0.2699, 0.0234, 0.4077], ["O", 0.389, 0.5056, 0.6148], ["Si", 0.3022, 0.4096, 0.5751], ["O", 0.0913, 0.6893, 0.2673], ["O", 0.6425, 0.4878, 0.3102], ["O", 0.2616, 0.8618, 0.525], ["Si", 0.3371, 0.5157, 0.6656], ["O", 0.0789, 0.2247, 0.7392], ["O", 0.4226, 0.8155, 0.5693], ["O", 0.4192, 0.0048, 0.6077], ["Si", 0.6793, 0.457, 0.3604], ["O", 0.8865, 0.6784, 0.695], ["O", 0.8639, 0.5033, 0.4754], ["O", 0.2539, 0.0739, 0.6204], ["O", 0.7711, 0.3302, 0.5429], ["O", 0.7894, 0.4485, 0.6234], ["O", 0.2738, 0.5984, 0.6702], ["La", 0.7861, 0.9808, 0.3191], ["Si", 0.6793, 0.9318, 0.669], ["La", 0.8239, 0.2964, 0.704], ["O", 0.7434, 0.7328, 0.3235], ["O", 0.7912, 0.5949, 0.3805], ["O", 0.0633, 0.3583, 0.8888], ["O", 0.6475, 0.6369, 0.2409], ["Si", 0.3003, 0.7554, 0.5361], ["O", 0.5393, 0.5134, 0.7988], ["O", 0.4557, 0.0289, 0.4731], ["O", 0.9826, 0.4935, 0.7347], ["O", 0.7064, 0.7516, 0.4101], ["O", 0.9826, 0.001, 0.3175], ["Si", 0.3358, 0.4318, 0.4727], ["O", 0.6345, 0.9427, 0.8057], ["O", 0.1488, 0.0286, 0.3861], ["Si", 0.9722, 0.6706, 0.2377], ["Si", 0.7494, 0.4257, 0.5103], ["La", 0.9404, 0.5099, 0.4052], ["O", 0.7815, 0.2364, 0.6285], ["O", 0.7129, 0.504, 0.5463], ["O", 0.1898, 0.6217, 0.5559], ["Si", 0.058, 0.5789, 0.7783], ["O", 0.5072, 0.73, 0.7567], ["O", 0.2466, 0.3624, 0.6782], ["Si", 0.5658, 0.6888, 0.7153], ["O", 0.4583, 0.5475, 0.6994], ["O", 0.7069, 0.0044, 0.7177], ["O", 0.8047, 0.587, 0.8745], ["Si", 0.7047, 0.5068, 0.6023], ["O", 0.8367, 0.6487, 0.7837], ["O", 0.5668, 0.421, 0.6229], ["O", 0.0318, 0.0878, 0.8097], ["O", 0.3463, 0.7276, 0.486], ["Si", 0.3109, 0.6419, 0.4398], ["Si", 0.7207, 0.624, 0.2847], ["O", 0.4603, 0.291, 0.7627], ["O", 0.9808, 0.4443, 0.5929], ["O", 0.3565, 0.4737, 0.5257], ["O", 0.1093, 0.8735, 0.3163], ["O", 0.0609, 0.1391, 0.6551], ["Si", 0.7766, 0.6309, 0.7327], ["O", 0.3967, 0.1443, 0.3943], ["O", 0.6116, 0.0367, 0.5523], ["O", 0.1648, 0.3967, 0.5807], ["O", 0.0415, 0.4057, 0.5106], ["Si", 0.3273, 0.1913, 0.7939], ["O", 0.6282, 0.5677, 0.4676], ["O", 0.8194, 0.9752, 0.6507], ["O", 0.665, 0.4787, 0.7294], ["O", 0.3861, 0.7612, 0.8226], ["O", 0.9089, 0.0756, 0.4458], ["O", 0.2987, 0.2763, 0.5814], ["O", 0.3438, 0.5276, 0.8378], ["O", 0.4041, 0.1107, 0.6867], ["O", 0.7345, 0.1429, 0.4498], ["O", 0.6305, 0.7815, 0.4916], ["O", 0.7724, 0.6549, 0.6173], ["O", 0.292, 0.8089, 0.3196], ["O", 0.158, 0.5362, 0.4385], ["O", 0.5926, 0.9617, 0.6369], ["Si", 0.0931, 0.2665, 0.6843], ["Si", 0.2792, 0.6191, 0.8365], ["O", 0.9205, 0.5448, 0.2064], ["O", 0.6903, 0.4191, 0.8124], ["O", 0.3456, 0.0819, 0.8133], ["O", 0.1624, 0.5411, 0.8001], ["Si", 0.8249, 0.5483, 0.8229], ["Si", 0.8252, 0.3529, 0.5957], ["O", 0.8571, 0.6487, 0.2712], ["Si", 0.7044, 0.7225, 0.4675], ["O", 0.9399, 0.8358, 0.3824], ["Si", 0.5587, 0.4242, 0.4514], ["Si", 0.3271, 0.0077, 0.6467], ["O", 0.5969, 0.7799, 0.6722], ["O", 0.5635, 0.4098, 0.3957], ["O", 0.9549, 0.5448, 0.8205], ["Si", 0.3326, 0.0036, 0.501], ["O", 0.2705, 0.8941, 0.396], ["O", 0.0649, 0.6589, 0.3575], ["La", 0.4187, 0.2983, 0.6703], ["O", 0.8207, 0.1368, 0.3688], ["La", 0.3044, 0.9407, 0.7547], ["O", 0.5085, 0.9631, 0.3699], ["O", 0.73, 0.1816, 0.7687], ["Si", 0.5159, 0.9591, 0.5922], ["O", 0.111, 0.0633, 0.5433], ["O", 0.1852, 0.339, 0.4626], ["Si", 0.0683, 0.0899, 0.7575], ["Si", 0.0955, 0.4694, 0.5605], ["O", 0.0084, 0.7932, 0.2056], ["O", 0.2428, 0.8757, 0.6726], ["O", 0.351, 0.7301, 0.3957], ["O", 0.3458, 0.1102, 0.5372], ["Si", 0.9122, 0.7327, 0.6404], ["Si", 0.0473, 0.94, 0.3466], ["Si", 0.6402, 0.0338, 0.762], ["O", 0.5176, 0.5117, 0.8897], ["Si", 0.1406, 0.7575, 0.3174], ["Si", 0.9534, 0.9932, 0.6665], ["O", 0.2967, 0.2797, 0.8248], ["O", 0.4954, 0.9798, 0.7496], ["O", 0.8496, 0.7845, 0.482], ["Si", 0.364, 0.8551, 0.3694], ["O", 0.1405, 0.7205, 0.7594], ["La", 0.0129, 0.9797, 0.4747], ["O", 0.0123, 0.3306, 0.6764], ["Si", 0.5855, 0.4202, 0.778], ["O", 0.6231, 0.3493, 0.4752], ["O", 0.699, 0.7036, 0.73], ["O", 0.9701, 0.3149, 0.4266], ["O", 0.0142, 0.7028, 0.6207], ["O", 0.3778, 0.5563, 0.4412], ["La", 0.1156, 0.6501, 0.6724], ["Si", 0.0881, 0.3918, 0.4609], ["La", 0.5862, 0.1639, 0.4037], ["O", 0.4094, 0.3582, 0.4618], ["O", 0.5699, 0.7174, 0.8412], ["O", 0.2164, 0.119, 0.7517], ["O", 0.9656, 0.8834, 0.6411], ["Si", 0.7953, 0.7297, 0.3759], ["O", 0.7462, 0.0155, 0.2518], ["O", 0.2299, 0.0034, 0.4629], ["O", 0.7406, 0.3693, 0.3646], ["La", 0.1253, 0.3013, 0.825], ["H", 0.5574, 0.5875, 0.2395], ["H", 0.7234, 0.0247, 0.2209], ["H", 0.9777, 0.514, 0.2015], ["H", 0.0384, 0.8707, 0.2224], ["H", 0.1526, 0.5327, 0.8932], ["H", 0.9868, 0.3304, 0.9059], ["H", 0.8785, 0.6383, 0.8927], ["H", 0.6012, 0.523, 0.8925]]}, "structure_after_r2scan": {"lattice_angstrom": [[12.271, 0.0, 0.0], [-6.135, 10.627, 0.0], [0.0, 0.0, 29.035]], "sites_fractional": [["Mo", 0.1832, 0.6665, 0.0454], ["Te", 0.8467, 0.3303, 0.9842], ["Te", 0.8473, 0.332, 0.1084], ["Mo", 0.347, 0.9969, 0.0463], ["Te", 0.0142, 0.6651, 0.9838], ["Te", 0.0153, 0.6652, 0.1059], ["Mo", 0.181, 0.1657, 0.0468], ["Te", 0.8459, 0.8313, 0.9838], ["Te", 0.8476, 0.8318, 0.1087], ["Mo", 0.3486, 0.4972, 0.0473], ["Te", 0.014, 0.1642, 0.9846], ["Te", 0.0132, 0.1643, 0.1085], ["Mo", 0.5124, 0.8319, 0.0469], ["Te", 0.1824, 0.4968, 0.9856], ["Te", 0.1803, 0.4988, 0.1081], ["Mo", 0.5118, 0.3301, 0.0469], ["Te", 0.1809, 0.9992, 0.9844], ["Te", 0.1796, 0.9971, 0.108], ["Mo", 0.6812, 0.6666, 0.0467], ["Te", 0.3464, 0.3309, 0.9845], ["Te", 0.347, 0.3307, 0.1093], ["Mo", 0.8472, 0.9971, 0.0464], ["Te", 0.5132, 0.6659, 0.9852], ["Te", 0.5146, 0.6657, 0.1089], ["Mo", 0.6807, 0.1656, 0.0465], ["Te", 0.3487, 0.8325, 0.9835], ["Te", 0.3459, 0.831, 0.1087], ["Mo", 0.8472, 0.4968, 0.0457], ["Te", 0.5133, 0.1646, 0.9845], ["Te", 0.5131, 0.1637, 0.1085], ["Mo", 0.0124, 0.832, 0.0458], ["Te", 0.6785, 0.4972, 0.9855], ["Te", 0.6813, 0.4983, 0.1081], ["Mo", 0.0128, 0.3304, 0.0465], ["Te", 0.6799, 0.9979, 0.9848], ["Te", 0.6809, 0.9987, 0.1083], ["O", 0.9738, 0.9788, 0.7229], ["Si", 0.2455, 0.1257, 0.5705], ["Si", 0.8577, 0.1621, 0.4246], ["Si", 0.4868, 0.5628, 0.8416], ["La", 0.604, 0.9553, 0.4933], ["Si", 0.5223, 0.7939, 0.8056], ["O", 0.2089, 0.6212, 0.8819], ["Si", 0.2749, 0.0278, 0.4102], ["O", 0.3879, 0.5073, 0.6155], ["Si", 0.303, 0.4108, 0.5757], ["O", 0.0953, 0.7023, 0.266], ["O", 0.6475, 0.4954, 0.3105], ["O", 0.2638, 0.8626, 0.5267], ["Si", 0.3354, 0.5166, 0.6663], ["O", 0.0841, 0.2233, 0.7413], ["O", 0.4291, 0.8181, 0.5686], ["O", 0.4019, 0.9851, 0.6127], ["Si", 0.6806, 0.463, 0.361], ["O", 0.8862, 0.6766, 0.6949], ["O", 0.8664, 0.5099, 0.475], ["O", 0.2522, 0.076, 0.6226], ["O", 0.7758, 0.3353, 0.5418], ["O", 0.7898, 0.449, 0.6229], ["O", 0.2715, 0.599, 0.6711], ["La", 0.7893, 0.9866, 0.3203], ["Si", 0.6801, 0.9315, 0.6701], ["La", 0.8149, 0.2896, 0.7029], ["O", 0.7502, 0.7421, 0.3248], ["O", 0.7928, 0.6001, 0.3816], ["O", 0.0496, 0.3636, 0.8863], ["O", 0.6477, 0.6511, 0.2445], ["Si", 0.3032, 0.7563, 0.5368], ["O", 0.5345, 0.5151, 0.7978], ["O", 0.4577, 0.029, 0.4748], ["O", 0.9727, 0.4895, 0.7333], ["O", 0.7085, 0.7565, 0.4109], ["O", 0.9866, 0.0107, 0.3222], ["Si", 0.3376, 0.4349, 0.4731], ["O", 0.6217, 0.9419, 0.8061], ["O", 0.1542, 0.034, 0.3889], ["Si", 0.9719, 0.6751, 0.237], ["Si", 0.7518, 0.4303, 0.5095], ["La", 0.9428, 0.515, 0.4046], ["O", 0.7795, 0.2361, 0.6269], ["O", 0.713, 0.5056, 0.5462], ["O", 0.1939, 0.6243, 0.5584], ["Si", 0.0481, 0.5682, 0.7782], ["O", 0.509, 0.7306, 0.7557], ["O", 0.2452, 0.3636, 0.6787], ["Si", 0.5673, 0.6883, 0.7149], ["O", 0.4578, 0.5473, 0.6994], ["O", 0.7058, 0.001, 0.7194], ["O", 0.8061, 0.5919, 0.8746], ["Si", 0.7048, 0.5076, 0.6022], ["O", 0.8375, 0.6469, 0.7837], ["O", 0.5671, 0.4221, 0.6231], ["O", 0.0272, 0.0802, 0.8108], ["O", 0.3448, 0.7271, 0.4865], ["Si", 0.3128, 0.6443, 0.4397], ["Si", 0.7248, 0.633, 0.2856], ["O", 0.4578, 0.291, 0.7633], ["O", 0.9824, 0.4453, 0.5938], ["O", 0.3577, 0.4759, 0.5264], ["O", 0.113, 0.8822, 0.3181], ["O", 0.063, 0.139, 0.6566], ["Si", 0.7767, 0.6291, 0.733], ["O", 0.4033, 0.1484, 0.3975], ["O", 0.6039, 0.0476, 0.5571], ["O", 0.1645, 0.3959, 0.5812], ["O", 0.0458, 0.413, 0.5109], ["Si", 0.3281, 0.189, 0.795], ["O", 0.6281, 0.5716, 0.4681], ["O", 0.8211, 0.9791, 0.6518], ["O", 0.6631, 0.4775, 0.7302], ["O", 0.3749, 0.754, 0.8183], ["O", 0.911, 0.0781, 0.4462], ["O", 0.3008, 0.2781, 0.5822], ["O", 0.3368, 0.5239, 0.8374], ["O", 0.4064, 0.1162, 0.6877], ["O", 0.7368, 0.1464, 0.4533], ["O", 0.6261, 0.7838, 0.4916], ["O", 0.7724, 0.6553, 0.6175], ["O", 0.2921, 0.8138, 0.3204], ["O", 0.1598, 0.5385, 0.4376], ["O", 0.5913, 0.9613, 0.6391], ["Si", 0.0932, 0.265, 0.6866], ["Si", 0.2693, 0.6123, 0.8339], ["O", 0.9113, 0.5422, 0.2101], ["O", 0.6843, 0.4202, 0.8143], ["O", 0.3513, 0.0825, 0.8147], ["O", 0.153, 0.5288, 0.7977], ["Si", 0.8216, 0.5469, 0.8238], ["Si", 0.8265, 0.3547, 0.5948], ["O", 0.8619, 0.6594, 0.2721], ["Si", 0.7027, 0.7265, 0.4681], ["O", 0.9443, 0.8405, 0.3849], ["Si", 0.5598, 0.4284, 0.4513], ["Si", 0.3202, 0.0076, 0.651], ["O", 0.6001, 0.7793, 0.6715], ["O", 0.5632, 0.4171, 0.3954], ["O", 0.9465, 0.5341, 0.8206], ["Si", 0.3356, 0.005, 0.5032], ["O", 0.2729, 0.8975, 0.3979], ["O", 0.0644, 0.6635, 0.3563], ["La", 0.4185, 0.3011, 0.6709], ["O", 0.8132, 0.1386, 0.3715], ["La", 0.2964, 0.9299, 0.76], ["O", 0.5087, 0.9661, 0.3693], ["O", 0.7059, 0.176, 0.7659], ["Si", 0.5107, 0.9586, 0.5955], ["O", 0.1148, 0.0649, 0.5442], ["O", 0.1865, 0.3425, 0.4633], ["Si", 0.0683, 0.0863, 0.759], ["Si", 0.0978, 0.4718, 0.5614], ["O", 0.004, 0.7907, 0.2019], ["O", 0.2298, 0.8801, 0.6789], ["O", 0.3529, 0.7332, 0.3958], ["O", 0.3504, 0.1105, 0.5404], ["Si", 0.9119, 0.7328, 0.6405], ["Si", 0.0515, 0.9469, 0.3495], ["Si", 0.6268, 0.0269, 0.7604], ["O", 0.5099, 0.5081, 0.8887], ["Si", 0.1412, 0.7642, 0.3169], ["Si", 0.9542, 0.9935, 0.6675], ["O", 0.2956, 0.275, 0.8263], ["O", 0.4832, 0.9615, 0.7444], ["O", 0.8472, 0.7886, 0.4838], ["Si", 0.3643, 0.8582, 0.3699], ["O", 0.1312, 0.7119, 0.7613], ["La", 0.0139, 0.98, 0.4759], ["O", 0.0071, 0.3232, 0.6789], ["Si", 0.5817, 0.4209, 0.7788], ["O", 0.6255, 0.3539, 0.4746], ["O", 0.7001, 0.7028, 0.7301], ["O", 0.97, 0.317, 0.428], ["O", 0.0146, 0.7038, 0.6206], ["O", 0.3802, 0.5594, 0.4415], ["La", 0.1115, 0.6504, 0.674], ["Si", 0.09, 0.3958, 0.4611], ["La", 0.5925, 0.1652, 0.403], ["O", 0.4104, 0.3604, 0.4624], ["O", 0.5613, 0.7163, 0.8412], ["O", 0.215, 0.1117, 0.7539], ["O", 0.9635, 0.8832, 0.6414], ["Si", 0.7994, 0.736, 0.3772], ["O", 0.7581, 0.0321, 0.2538], ["O", 0.2341, 0.007, 0.4654], ["O", 0.7401, 0.3735, 0.3657], ["La", 0.1196, 0.2905, 0.8304], ["H", 0.5742, 0.5812, 0.2314], ["H", 0.7471, 0.0498, 0.2225], ["H", 0.965, 0.5188, 0.1941], ["H", 0.0483, 0.8741, 0.2147], ["H", 0.1401, 0.5364, 0.8902], ["H", 0.9739, 0.3434, 0.9029], ["H", 0.8804, 0.6469, 0.8921], ["H", 0.5934, 0.5202, 0.8935]]}, "definitions": "The barrier for holes is the channel's valence edge less the insulator's, and that for electrons is the insulator's conduction edge less the channel's. By our own rule, the glass's valence edge passes over one filled level for every 20 anions, which in oxides usually puts it 0.2 to 0.7 eV under the highest, and with nitrogen can put it further. Its conduction edge passes over up to as many empty levels that are spread over fewer than ten atoms.", "run_times": ["r²SCAN and HSE06 on the channel in our DFT code, 2 runs (3 to 12 atoms): 17 to 235 s each on 16 vCPUs (AMD EPYC, Intel Xeon).", "melt, quench and vibrations of the glass with PET-MAD, 6 runs (116 atoms): 2,178 to 2,872 s each on 4 vCPUs (AMD EPYC).", "r²SCAN relaxation of the glass in our DFT code, 6 runs (116 atoms): 149 to 492 s each on 16 vCPUs (AMD EPYC).", "levels of the glass in our DFT code, once with HSE06 and twice with dielectric-dependent PBE0, 6 runs (116 atoms): 288 to 485 s each on 16 vCPUs (AMD EPYC, Intel Xeon).", "melt and quench of the film with PET-MAD, 16 runs (157 atoms): 2,256 to 3,420 s each on 4 vCPUs (AMD EPYC).", "relaxation of the sheet on the film with PET-MAD and D3, 16 runs (193 atoms): 603 to 2,028 s each on 4 vCPUs (AMD EPYC).", "r²SCAN+rVV10 relaxation of the stack in our DFT code, 16 runs (193 atoms): 109 to 345 s each on 16 vCPUs (AMD EPYC, Intel Xeon)."]}